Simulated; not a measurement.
{"formula": "Co2Mn3O8", "space_group": "Pmn2_1", "property": "lattice thermal conductivity", "of": {"temperature_K": 300}, "method": {"name": "the phonons' Boltzmann equation with three-phonon, four-phonon and isotope scattering but none by spins, and wave-like tunnelling between branches, on forces from r²SCAN+U", "program": "The DFT code, phono3py 4.13 and FourPhonon 1.3, with our own scripts for the force constants", "known_error": "In our test of r²SCAN near 300 K on 44 crystals that are bonded in three dimensions, it lay typically 13% above single crystals' measured values and 50% above polycrystals', and one in ten was off by a factor of 2. None of those was a metal or a magnet, or held hydrogen."}, "notes": ["The conductivity is a mean over directions, for the perfect lattice as it is at 0 K, whether or not that survives to this temperature.", "The force constants were fitted to the forces in 70 randomly displaced supercells, with Born charges found by perturbation theory with PBEsol+U, on the crystal as relaxed in that, with a U of 3.32 eV on Co and 3.9 eV on Mn.", "The forces are those of the ferrimagnetic state that was calculated, at 0 K. Heat that the spins carry is left out, and so is their scattering of phonons. That scattering would lower the lattice's part, above all where the spins are disordered. In our test at 300 K, MnF₂, MnO and MnTe, and NiO and Fe₂O₃ with a U, came out at 0.7 to 1.4 times their measured conductivities, but Cr₂O₃ at 3.4 times.", "The strongest bonds set the cubic forces' share, which says little of a loosely held atom.", "The carriers' medians are weighted by the heat that each mode carries, and that of the free path needn't be the product of the other two. These medians follow whichever modes still carry the heat, so more scattering can raise them.", "The carriers' speed along a direction is only its part that way, and the figures that name no direction are of the mean.", "Branches are counted from the lowest at each wavevector.", "The phonons' mesh has 245 wavevectors, and a listed mode's share of the heat is that of all its equivalent wavevectors together. The modes nearest Γ also stand for the longer waves that the mesh misses, so their shares, and those of the lowest frequencies, depend on the mesh.", "Tunnelling between branches is in the conductivity, and is left out of the shares of the heat and of the medians.", "The crystal is taken as perfectly ordered, and any mixing of its elements on one kind of site, as in a solid solution, would usually lower the conductivity, and greatly if their masses differ widely.", "An element's sites are numbered in the order in which the structure lists them.", "The heat capacity and the diffusivity too are the vibrations' alone.", "Wavevectors q are in the reciprocal axes of the conventional cell.", "The remaining notes are on the crystal's structure and ground state.", "In our tests on oxides, the gap in r²SCAN with a U missed measured ones by 0.5 eV on average, and was about as often too wide as too narrow.", "r²SCAN+U can choose the wrong magnetic order, or give one to a crystal that really has none."], "structure": {"cell": {"a": 5.745, "b": 4.915, "c": 9.324}, "sites": [["Co", "2a", 0, 0.1712, 0], ["Co", "2a", 0, 0.173, 0.3958], ["Mn", "2a", 0, 0.8235, 0.6826], ["Mn", "4b", 0.2405, 0.6667, 0.1846], ["O", "2a", 0, 0.1582, 0.7901], ["O", "2a", 0, 0.493, 0.5771], ["O", "2a", 0, 0.5411, 0.0706], ["O", "2a", 0, 0.8099, 0.2929], ["O", "4b", 0.2216, 0.016, 0.5657], ["O", "4b", 0.237, 0.655, 0.7881]], "relaxed_in": "r²SCAN+U (U = 2.3 eV on Co and 1.7 eV on Mn)", "starting_structure": "a measured one from the Crystallography Open Database"}, "values": {"conductivity_W_per_m_K": 18, "conductivity_by_axis_W_per_m_K": {"a": 23, "b": 22, "c": 10}, "isotopically_pure_conductivity_W_per_m_K": 18, "conductivity_in_100_nm_grains_W_per_m_K": 9.7, "conductivity_by_axis_within_one_100_nm_grain_W_per_m_K": {"a": 12, "b": 12, "c": 5.1}, "frequency_below_which_heat_is_carried_in_100_nm_grains_cm-1": {"50%": 103, "90%": 246}, "percent_of_heat_by_the_lowest_three_branches_in_100_nm_grains": 54, "lattice_thermal_diffusivity_mm2_per_s": 6.3, "isochoric_heat_capacity_MJ_per_m3_K": 2.94, "heat_carriers": {"median_free_path_nm": 80, "median_speed_km_per_s": 3.9, "median_lifetime_ps": 18, "percent_of_heat_capacity_that_carries_half_the_heat": 0.95}, "heat_carriers_along_the_best_direction": {"median_speed_km_per_s": 3.4, "median_lifetime_ps": 17, "percent_of_heat_capacity_that_carries_half_the_heat": 0.58}, "heat_carriers_along_the_worst_direction": {"median_speed_km_per_s": 3.0, "median_lifetime_ps": 23, "percent_of_heat_capacity_that_carries_half_the_heat": 0.26}, "frequency_below_which_heat_is_carried_cm-1": {"50%": 84, "90%": 154}, "percent_of_heat_by_frequency_cm-1": {"0 to 50": 20, "50 to 100": 43, "100 to 150": 26, "150 to 200": 4, "200 to 250": 2, "250 to 300": 2, "over 300": 3}, "percent_of_heat_by_branch": {"1": 21, "2": 28, "3": 18, "4": 11, "5": 9, "6": 3, "7 to 78": 10}, "modes_that_carry_the_most_heat": [{"branch": 3, "at": "q = (1/7, 0, 0)", "equivalent_wavevectors": 2, "frequency_cm-1": 67, "speed_km_per_s": 7.8, "lifetime_ps": 58, "percent_of_heat": 4.5}, {"branch": 2, "at": "q = (1/7, 0, 0)", "equivalent_wavevectors": 2, "frequency_cm-1": 38, "speed_km_per_s": 4.6, "lifetime_ps": 110, "percent_of_heat": 3.0}, {"branch": 4, "at": "q = (1/7, 1/7, 1/5)", "equivalent_wavevectors": 8, "frequency_cm-1": 106, "speed_km_per_s": 6.5, "lifetime_ps": 17, "percent_of_heat": 2.8}, {"branch": 2, "at": "q = (0, 1/7, 0)", "equivalent_wavevectors": 2, "frequency_cm-1": 45, "speed_km_per_s": 4.5, "lifetime_ps": 83, "percent_of_heat": 2.7}, {"branch": 3, "at": "q = (0, 1/7, 0)", "equivalent_wavevectors": 2, "frequency_cm-1": 76, "speed_km_per_s": 7.5, "lifetime_ps": 30, "percent_of_heat": 2.6}, {"branch": 2, "at": "q = (1/7, 1/7, 1/5)", "equivalent_wavevectors": 8, "frequency_cm-1": 61, "speed_km_per_s": 4.2, "lifetime_ps": 34, "percent_of_heat": 2.5}, {"branch": 3, "at": "q = (0, 1/7, 1/5)", "equivalent_wavevectors": 4, "frequency_cm-1": 82, "speed_km_per_s": 6.9, "lifetime_ps": 21, "percent_of_heat": 2.4}, {"branch": 3, "at": "q = (0, 0, 1/5)", "equivalent_wavevectors": 2, "frequency_cm-1": 45, "speed_km_per_s": 6.0, "lifetime_ps": 61, "percent_of_heat": 2.2}], "heat_capacity_weighted_anharmonic_linewidth_percent_of_frequency": 0.82, "cubic_forces_at_classical_thermal_displacements_percent_of_harmonic": 14, "four_phonon_percent_of_heat_carrying_phonons_scattering": 4, "tunnelling_percent_of_conductivity": 2}, "ground_state": {"method": "r²SCAN+U", "program": "dft", "energy_above_hull_meV_per_atom": 0, "magnetic_order": "ferrimagnetic"}, "notes_on_the_results": {"notes": ["The conductivity would be 4% higher without four-phonon scattering, and unchanged in the relaxation-time approximation.", "Our own correction for the longest sound waves, which phono3py's mesh samples poorly, gives 16% of the conductivity.", "The grains' walls are taken to scatter every phonon. The conductivity in grains includes 0.31 W/(m K) of tunnelling, which was calculated again with the walls' scattering added to the modes' widths. The values by axis within one grain include tunnelling.", "By the fitted force constants, the lowest optical mode at Γ is 70 cm⁻¹, moving the atoms mostly along b, with 45% of its kinetic energy on Mn (31% on Mn2 and 14% on Mn1), 32% on O and 23% on Co (17% on Co1); and the lowest mode of the waves that double the cell, at q = (0, 0, 1/2), is 43 cm⁻¹, moving the atoms mostly along b, with 41% of its kinetic energy on Mn (28% on Mn2 and 14% on Mn1), 31% on O and 27% on Co (15% on Co1 and 12% on Co2). A mode can be low because its atoms are heavy, so these shares needn't show which atom is held most loosely.", "A separate calculation of its harmonic spectrum, by frozen waves, found no imaginary mode at its own wavevectors."]}, "run_times": {"this_property": ["Drawing of randomly displaced supercells: 3 s on 4 vCPUs (AMD EPYC).", "r²SCAN+U single point, 74 runs (spin-polarised): from 62 s (78 atoms, 8 k-points) to 13 min (130 atoms, 6 k-points) on 16 vCPUs, summing to 4.2 h.", "PBEsol+U single point, 3 runs (26 atoms, spin-polarised): from 24 s (36 k-points) to 68 s (144 k-points) on 4 vCPUs (Intel Xeon 6975P-C), summing to 1.9 min.", "PBEsol+U search for the lowest filling of the orbitals (26 atoms, 12 k-points, spin-polarised, light settings): 2.4 min on 4 vCPUs (Intel Xeon 6975P-C).", "PBEsol+U relaxation (26 atoms, 36 k-points, spin-polarised, 6 steps): 47 s on 4 vCPUs (AMD EPYC 9R45).", "PBEsol+U single point with band energies, 6 runs (26 atoms, 144 k-points, spin-polarised): from 58 s (bands at 10 k-points) to 3.4 min (bands at 73 k-points) on 4 vCPUs, summing to 10 min.", "PBEsol+U DFPT permittivity and Born charges with their ground state (26 atoms, 90 k-points, 360-point k-mesh for the field's response in a reduced basis, spin-polarised): 11 min on 16 vCPUs (AMD EPYC).", "phono3py and FourPhonon, phonon Boltzmann transport with three-phonon scattering and randomly sampled four-phonon processes, after a fit of force constants to given forces (26 atoms, 245 three-phonon q-points): 7.6 min on 16 vCPUs (AMD EPYC).", "Together these used 72 vCPU-hours."]}}